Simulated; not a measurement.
{"formula": "Nd4MnOSe6", "space_group": "P6_3mc", "property": "phonon spectrum", "method": {"name": "harmonic phonons by finite displacements in r²SCAN", "program": "Our DFT code for the forces and phonopy 4.13 for the interpolation, with our own scripts for the force constants and sums", "known_error": "In our tests of r²SCAN on magnetic insulators, mostly with a U, the highest optical frequency at Γ, without any longitudinal shift, was typically 1% from the measured one and at worst 35% (17 crystals), and the entropy, which lacks the spins' part, up to 22% too low (4)."}, "notes": ["The force constants are from frozen waves at 4 distinct wavevectors, on a superlattice that is at least 14 Å across.", "The LO–TO splitting is from Born charges and ε∞ found by perturbation theory in our DFT code with PBEsol+U, on the crystal as relaxed in PBEsol+U, with a U of 3.9 eV on Mn, so the longitudinal modes and the highest frequency are less sure than the rest.", "The optical frequencies at Γ are without the shift of the longitudinal modes.", "The sums over the modes are given whether or not the crystal survives to each temperature, and leave out anharmonicity, thermal expansion and the spins' part.", "The sums also lack the part of the 4f electrons that are held in the core.", "An instability between the calculated wavevectors could be missed, as could a weak one to a uniform strain.", "The Debye temperature is that of a Debye spectrum with the same mean frequency, and can lie far from the usual one, which rests on the sound waves.", "The dispersion's lines are in the reciprocal axes of the conventional cell, and run from Γ up to the wave that doubles the primitive cell. A point with * is interpolated, which is least sure for the lowest branches, and can make a real mode imaginary. At ζ = 0 the longitudinal modes have their shift for that direction.", "Our tests of these vibrations against measurement had no crystal with a partly filled 4f shell in the core.", "The remaining notes are on the crystal's structure and ground state.", "Nd is calculated as trivalent, with its 4f electrons held in the core, so their moment and levels are left out. Its PAW file is pslibrary's, regenerated with an added f projector that was set by agreement with VASP.", "r²SCAN can choose the wrong magnetic order, or give one to a crystal that really has none."], "caution": "The crystal's structure or ground state is in some doubt; see the notes after the results.", "values": {"has_imaginary_modes": false, "highest_frequency_cm-1": 405, "optical_frequencies_at_gamma_cm-1": [23, 23, 55, 55, 61, 68, 68, 72, 72, 73, 73, 80, 85, 85, 86, 86, 88, 88, 105, 107, 107, 112, 115, 116, 116, 122, 122, 122, 122, 125, 130, 133, 134, 134, 136, 136, 137, 140, 140, 142, 142, 151, 155, 155, 156, 158, 158, 159, 160, 160, 162, 168, 169, 169, 175, 175, 175, 175, 178, 184, 184, 190, 208, 378, 381, 381, 381, 384, 384], "highest_longitudinal_frequency_at_gamma_cm-1": 405, "frequencies_at_zone_boundary_cm-1": {"M": [17, 32, 33, 36, 44, 46, 51, 57, 61, 67, 68, 75, 75, 78, 79, 85, 86, 86, 88, 92, 93, 101, 104, 108, 110, 112, 116, 116, 122, 124, 125, 126, 129, 129, 129, 132, 132, 135, 138, 138, 140, 140, 142, 144, 150, 153, 154, 156, 156, 159, 160, 162, 162, 165, 170, 170, 172, 174, 175, 177, 183, 183, 183, 188, 201, 208, 377, 378, 379, 386, 387, 403], "L": [26, 26, 31, 31, 57, 57, 63, 63, 65, 65, 75, 75, 79, 79, 85, 85, 89, 89, 91, 91, 98, 98, 102, 102, 103, 103, 119, 119, 120, 120, 121, 121, 128, 128, 130, 130, 135, 135, 140, 140, 143, 143, 146, 146, 149, 149, 152, 152, 155, 155, 161, 161, 163, 163, 164, 164, 168, 168, 176, 176, 178, 178, 185, 185, 206, 206, 378, 378, 381, 381, 400, 400], "A": [31, 31, 31, 31, 53, 53, 53, 53, 65, 65, 77, 77, 77, 77, 83, 83, 86, 86, 86, 86, 95, 95, 103, 103, 109, 109, 111, 111, 111, 111, 126, 126, 126, 126, 136, 136, 136, 136, 139, 139, 147, 147, 147, 147, 154, 154, 154, 154, 156, 156, 166, 166, 168, 168, 168, 168, 169, 169, 175, 175, 175, 175, 183, 183, 205, 205, 382, 382, 382, 382, 396, 396]}, "dispersion_cm-1": {"(ζ, 0, 0)": {"ζ = 0": [0, 0, 0, 23, 23, 55, 59, 61, 67, 68, 72, 72, 73, 73, 80, 85, 85, 86, 86, 88, 88, 105, 107, 107, 112, 115, 116, 119, 122, 122, 122, 122, 125, 130, 133, 134, 136, 136, 137, 140, 140, 142, 142, 151, 151, 155, 156, 158, 158, 159, 160, 160, 162, 168, 169, 169, 174, 175, 175, 175, 175, 178, 184, 191, 200, 208, 378, 381, 381, 384, 384, 401], "ζ = 1/4*": [16, 21, 26, 29, 39, 48, 54, 60, 61, 65, 71, 73, 73, 77, 81, 84, 85, 86, 88, 90, 91, 103, 103, 111, 115, 115, 116, 117, 118, 120, 122, 123, 130, 131, 132, 134, 134, 135, 136, 138, 139, 141, 142, 146, 151, 152, 155, 156, 157, 160, 160, 161, 166, 167, 168, 170, 171, 174, 174, 176, 178, 184, 184, 187, 204, 205, 378, 379, 380, 385, 386, 402], "ζ = 1/2": [17, 32, 33, 36, 44, 46, 51, 57, 61, 67, 68, 75, 75, 78, 79, 85, 86, 86, 88, 92, 93, 101, 104, 108, 110, 112, 116, 116, 122, 124, 125, 126, 129, 129, 129, 132, 132, 135, 138, 138, 140, 140, 142, 144, 150, 153, 154, 156, 156, 159, 160, 162, 162, 165, 170, 170, 172, 174, 175, 177, 183, 183, 183, 188, 201, 208, 377, 378, 379, 386, 387, 403]}, "(ζ, ζ, 0)": {"ζ = 0": [0, 0, 0, 23, 23, 55, 59, 61, 67, 68, 72, 72, 73, 73, 80, 85, 85, 86, 86, 88, 88, 105, 107, 107, 112, 115, 116, 119, 122, 122, 122, 122, 125, 130, 133, 134, 136, 136, 137, 140, 140, 142, 142, 151, 151, 155, 156, 158, 158, 159, 160, 160, 162, 168, 169, 169, 174, 175, 175, 175, 175, 178, 184, 191, 200, 208, 378, 381, 381, 384, 384, 401], "ζ = 1/3*": [26, 33, 33, 39, 46, 46, 51, 51, 57, 68, 71, 71, 77, 79, 79, 87, 87, 89, 90, 92, 92, 100, 104, 104, 112, 114, 114, 118, 120, 120, 123, 123, 129, 130, 130, 132, 134, 136, 136, 139, 141, 141, 143, 143, 149, 154, 154, 156, 156, 159, 160, 160, 160, 163, 170, 171, 171, 174, 175, 181, 183, 183, 184, 184, 205, 205, 378, 378, 378, 388, 388, 400], "ζ = 1/2": [17, 32, 33, 36, 44, 46, 51, 57, 61, 67, 68, 75, 75, 78, 79, 85, 86, 86, 88, 92, 93, 101, 104, 108, 110, 112, 116, 116, 122, 124, 125, 126, 129, 129, 129, 132, 132, 135, 138, 138, 140, 140, 142, 144, 150, 153, 154, 156, 156, 159, 160, 162, 162, 165, 170, 170, 172, 174, 175, 177, 183, 183, 183, 188, 201, 208, 377, 378, 379, 386, 387, 403]}, "(0, 0, ζ)": {"ζ = 0": [0, 0, 0, 23, 23, 55, 55, 61, 67, 68, 72, 72, 73, 73, 80, 85, 85, 86, 86, 88, 88, 105, 107, 107, 112, 115, 116, 116, 122, 122, 122, 122, 125, 133, 134, 134, 136, 136, 136, 140, 140, 142, 142, 151, 155, 155, 156, 158, 158, 159, 160, 160, 162, 168, 169, 169, 175, 175, 175, 175, 178, 184, 184, 184, 196, 208, 378, 381, 381, 384, 384, 405], "ζ = 1/4*": [23, 23, 25, 25, 49, 49, 51, 62, 67, 67, 67, 71, 77, 77, 79, 79, 83, 83, 85, 89, 89, 105, 106, 110, 110, 112, 114, 114, 116, 123, 123, 124, 124, 125, 133, 135, 135, 137, 137, 143, 143, 145, 145, 148, 155, 155, 156, 156, 157, 157, 161, 161, 163, 167, 168, 168, 174, 174, 175, 175, 179, 179, 179, 188, 197, 209, 381, 381, 383, 383, 385, 403], "ζ = 1/2": [31, 31, 31, 31, 53, 53, 53, 53, 65, 65, 77, 77, 77, 77, 83, 83, 86, 86, 86, 86, 95, 95, 103, 103, 109, 109, 111, 111, 111, 111, 126, 126, 126, 126, 136, 136, 136, 136, 139, 139, 147, 147, 147, 147, 154, 154, 154, 154, 156, 156, 166, 166, 168, 168, 168, 168, 169, 169, 175, 175, 175, 175, 183, 183, 205, 205, 382, 382, 382, 382, 396, 396]}}, "density_of_states": {"bin_width_cm-1": 25, "percent_of_modes": [1, 6, 9, 13, 14, 17, 20, 8, 3, 0, 0, 0, 0, 0, 0, 7, 1]}, "mean_frequency_cm-1": 143, "mean_frequency_by_element_cm-1": {"Nd": 106, "Mn": 126, "O": 374, "Se": 132}, "debye_temperature_of_the_mean_frequency_K": 275, "widest_gap_cm-1": 167, "branch_groups": [{"branches": 66, "range_cm-1": [0, 209], "kinetic_energy_percent": {"Se": 54, "Nd": 36}}, {"branches": 6, "range_cm-1": [376, 405], "kinetic_energy_percent": {"O": 96}}], "zero_point_energy_meV_per_atom": 26.6, "vibrational_free_energy_meV_per_atom": {"50 K": 26, "100 K": 20, "200 K": -4, "298 K": -39, "600 K": -190, "1000 K": -450}, "vibrational_entropy_J_per_K_mol_atoms": {"50 K": 5.8, "100 K": 15.5, "200 K": 29.6, "298 K": 38.9, "600 K": 55.8, "1000 K": 68.5}, "isochoric_heat_capacity_J_per_K_mol_atoms": {"50 K": 9.8, "100 K": 17.8, "200 K": 22.4, "298 K": 23.7, "600 K": 24.6, "1000 K": 24.8}, "isochoric_specific_heat_at_298_K_J_per_g_K": 0.254, "mean_on_site_force_constant_N_per_m": {"Nd": 121, "Mn": 57, "O": 135, "Se": 90}, "rms_displacement_along_one_axis_at_298_K_Å": {"Nd": 0.117, "Mn": 0.118, "O": 0.088, "Se": 0.107}, "rms_displacement_along_one_axis_at_0_K_Å": {"Nd": 0.039, "Mn": 0.053, "O": 0.056, "Se": 0.044}, "rms_displacement_by_axis_at_298_K_Å": {"Nd": {"c": 0.097, "perpendicular to c": 0.125}, "Mn": {"c": 0.118, "perpendicular to c": 0.119}, "O": {"c": 0.089, "perpendicular to c": 0.088}, "Se": {"c": 0.103, "perpendicular to c": 0.109}}}, "structure": {"cell": {"a": 9.671, "c": 7.012}, "sites": [["Nd", "2b", "1/3", "2/3", 0], ["Nd", "6c", 0.2008, 0.7992, 0.454], ["Mn", "2a", 0, 0, 0.2851], ["O", "2b", "1/3", "2/3", 0.3355], ["Se", "6c", 0.1266, 0.8734, 0.0587], ["Se", "6c", 0.4689, 0.5311, 0.7381]], "relaxed_in": "r²SCAN", "starting_structure": "a measured one from the Crystallography Open Database"}, "ground_state": {"method": "r²SCAN", "program": "our DFT code", "energy_above_hull_meV_per_atom": 18, "magnetic_order_without_4f_moments": "antiferromagnetic"}, "notes_on_the_results": {"notes": ["The zone's boundary is listed only where a wave doubles the cell. The softest mode there has 66% of its kinetic energy on Nd and 32% on Se, and moves the atoms mostly perpendicular to c. Nd moves furthest.", "The forces are those of its calculated antiferromagnetic order at 0 K.", "The remaining notes are on the crystal's structure and ground state.", "Without a U, the gap in r²SCAN of a compound with moments on an open d shell can be several times too narrow."]}, "run_times": {"this_property": ["Our DFT code, r²SCAN single point, 70 runs (spin-polarised): from 42 s (24 atoms, 72 k-points) to 5.5 min (48 atoms, 36 k-points) on 16 vCPUs (AMD EPYC), summing to 3.9 h.", "Our DFT code, PBEsol+U single point (24 atoms, 36 k-points, spin-polarised): 2.1 min on 4 vCPUs (Intel Xeon).", "Our DFT code, PBEsol+U single point (24 atoms, 96 k-points, spin-polarised): 57 s on 16 vCPUs (AMD EPYC).", "Our DFT code, PBEsol+U relaxation (24 atoms, 36 k-points, spin-polarised, 8 steps): 4.3 min on 16 vCPUs (AMD EPYC).", "Our DFT code, PBEsol+U single point with band energies, 2 runs (24 atoms, 96 k-points, spin-polarised): 1.8 min (bands at 50 k-points) and 2.2 min (bands at 48 k-points) on 16 vCPUs (AMD EPYC).", "Our DFT code, PBEsol+U DFPT permittivity and Born charges with their ground state (24 atoms, 36 k-points, 288-point k-mesh for the field's response in a reduced basis, spin-polarised): 12 min on 32 vCPUs (Intel Xeon).", "phonopy, phonon spectrum and thermal properties from given force constants (24 atoms): 5 s on 4 vCPUs (AMD EPYC).", "phonopy, phonon density of states from given force constants (24 atoms): 3 s on 4 vCPUs (AMD EPYC).", "phonopy, phonon dispersion from given force constants (24 atoms): 2 s on 4 vCPUs (AMD EPYC).", "Together these used 71 vCPU-hours."]}}